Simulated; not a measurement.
{"material": "amorphous SiO₂/largely crystalline HfO₂ with an oxide layer of 75% Ce and 25% Gd", "family": "dipole layers between amorphous silica and largely crystalline hafnia", "design": {"dopant": "Ce", "codopant": "Gd", "share": 25}, "added_cations_1e14_per_cm2": {"Ce": 5.44, "Gd": 1.81}, "method": "Learned potentials made this structure. NEP89 quenched the two films, and PET-MAD relaxed them, and then, with every mass set to 25 u, melted the middle of the stack at 5000 K, held it at 3200 K for 4.5 ps, cooled it to 1400 K in 9 ps and then to 100 K, and relaxed it. r²SCAN in VASP at 420 eV (PAW, Γ point, dipole correction) then relaxed it for up to 12 steps, towards 0.12 eV/Å. Atoms tagged 0 stayed where the potentials put them, and those tagged 2 moved as one body. A threshold shift is the vacuum step of a blank, which is the same stack with a layer of HfO₂, less this stack's. The learned potential is poor for open 4f shells, so it melted Y in place of Gd, and only the DFT relaxation tells the two apart. There Gd is trivalent, with its 4f electrons held in the core, so their levels are left out of the gap. Our DFT code has no PAW file of Eu, Gd or Yb with 4f in the core, so VASP calculated these cells. The undoped ones are our DFT code's.", "check_against_measurements": "This method missed its check: for six elements, differences between mean shifts were 0.32 V off, where 0.25 was allowed and predicting no change gives 0.44. That supports a large change's direction, and not its size. The other quantities are unchecked. No measured shift was compared for Ce. Measured with Gd alone, in other stacks: about −0.35 V from a cap of unknown dose, though +0.11 V without the gate's silicon overlayer (Caraveo-Frescas et al., Applied Physics Letters, 2012).", "limits": "There is no silicon channel, gate metal or fixed charge, and the layer was put at the interface by hand. The potentials have no explicit long-range electrostatics. PET-MAD's energies favour large dipoles more than r²SCAN's do, so it probably exaggerates differences between layers. The slab's free faces can set its gap. The melt's height is fixed by an assumed volume for each oxide, which the added thickness mostly repeats.", "note": "This is one small glass. Its step scatters from glass to glass by 0.6 to 1.2 V, depending on the layer, so only the mean of many is a prediction. A state's shares are of its weight inside VASP's PAW spheres, and another division would give other shares.", "zero_of_the_shifts": "The blank only adds HfO₂ to HfO₂, which should shift nothing, yet its vacuum step lies 0.26 ± 0.05 V from that of the stack with no layer, for an unknown cause. So the zero of these shifts is unsure by about that much, and those from the blank were mostly more negative than the measured ones.", "threshold_shift_of_all_cells_V": {"mean": -0.508, "standard_error": 0.065, "cells": 121, "mean_from_the_stack_with_no_layer": -0.233}, "r2SCAN": {"vacuum_step_hafnia_less_silica_eV": -1.289, "slab_gap_eV": 1.436, "highest_filled_state_shares": {"O": 0.94, "Si": 0.0, "Hf": 0.02, "Gd": 0.02, "Ce": 0.02}, "lowest_empty_state_shares": {"O": 0.02, "Si": 0.0, "Hf": 0.0, "Gd": 0.0, "Ce": 0.98}, "threshold_shift_V": 0.555, "largest_force_left_eV_per_angstrom": 0.944, "dopants": {"Ce": {"effective_coordination_number": 4.75, "oxygen_bond_angstrom": 2.233, "share_of_its_oxygens_on_Si": 0.52, "share_of_its_oxygens_on_Hf": 0.52}, "Gd": {"effective_coordination_number": 5.1, "oxygen_bond_angstrom": 2.271, "share_of_its_oxygens_on_Si": 0.92, "share_of_its_oxygens_on_Hf": 0.08}}, "Si_O_Si_bridges": 38, "oxygens_on_one_Si": 21, "O_O_bonds": 0}, "structure_from_the_learned_potentials": {"cell_angstrom": [10.5, 10.5, 30.0], "elements": "O O Si O O O O O O O Si O O O Si Si O O Si Si O O Si Si O O Si O Si Si O Si Si Si Si Si O Si Si O Si O Si O O O O O Si O O O O O O Si O O O O O O O Si O O Si O O O O O O Hf Hf Hf O O O Hf O O O O O Hf O O O Hf Hf Hf O O O Hf O O O O O Hf O O O O O O O Hf O O O O Hf O Hf O O Hf Hf O O O Hf O O O O O Hf O Hf Hf Hf Hf O Hf O O O Hf O Hf O O Gd O Ce O O Ce Ce O O O O Gd Ce Ce O O O O O O Ce", "tags": "10100010110100101111011010000011100011111111101011110000100000100001011122112221211122111112122221211212212122121111121221112222222111121112222111111111111111111111111", "positions_angstrom": [[8.638, 8.611, 10.382], [10.096, 2.97, 6.385], [0.608, 9.96, 11.528], [10.276, 7.886, 8.508], [8.275, 9.634, 7.865], [0.673, 5.413, 7.627], [8.503, 5.557, 10.628], [6.567, 9.819, 5.72], [1.03, 6.251, 10.067], [1.62, 2.842, 13.15], [7.968, 6.648, 6.734], [5.108, 5.72, 13.991], [10.433, 0.871, 7.93], [6.603, 4.826, 8.726], [4.955, 2.191, 14.375], [10.237, 1.318, 6.375], [9.914, 6.619, 16.095], [1.632, 0.318, 12.423], [8.382, 2.239, 13.839], [1.963, 5.436, 11.131], [8.426, 7.992, 5.878], [3.775, 1.804, 11.268], [5.23, 6.504, 15.385], [3.906, 7.888, 8.284], [3.076, 6.482, 11.647], [9.047, 0.356, 5.751], [1.273, 0.52, 8.761], [5.052, 3.951, 6.905], [8.095, 9.594, 6.252], [8.754, 8.41, 8.817], [7.338, 3.328, 10.63], [4.39, 7.428, 11.307], [3.091, 2.581, 10.087], [2.573, 0.771, 6.221], [4.541, 2.48, 7.356], [5.128, 10.182, 6.385], [4.686, 8.58, 12.438], [2.06, 1.344, 13.579], [8.238, 9.878, 11.416], [8.007, 8.896, 12.708], [8.025, 4.38, 9.613], [6.042, 7.92, 15.132], [0.424, 3.883, 13.398], [2.644, 4.125, 10.465], [7.641, 0.676, 17.257], [2.347, 10.496, 7.656], [6.81, 10.38, 10.908], [4.578, 6.407, 8.135], [8.727, 0.217, 16.093], [7.5, 1.286, 12.89], [3.634, 1.369, 13.927], [6.459, 5.651, 16.198], [7.896, 7.128, 8.303], [5.435, 1.147, 7.067], [3.135, 2.264, 6.559], [9.962, 4.317, 7.347], [9.628, 0.211, 11.487], [4.354, 2.448, 8.962], [2.32, 7.533, 8.045], [6.473, 6.124, 6.377], [8.878, 5.3, 6.624], [1.109, 0.936, 5.54], [4.139, 8.211, 9.869], [0.96, 6.769, 8.521], [9.624, 3.639, 8.794], [4.681, 8.892, 7.271], [5.628, 5.337, 7.528], [1.792, 1.927, 9.386], [3.78, 10.468, 5.461], [0.454, 8.471, 12.059], [9.49, 3.164, 13.043], [1.105, 9.97, 9.959], [5.956, 5.684, 22.528], [7.211, 2.182, 24.109], [8.861, 3.67, 19.336], [6.008, 2.394, 20.3], [8.68, 5.686, 22.715], [5.957, 2.183, 22.527], [5.919, 0.433, 24.484], [0.121, 4.943, 16.793], [5.918, 7.439, 24.484], [2.036, 9.275, 18.392], [2.003, 3.889, 20.032], [9.748, 5.622, 18.94], [0.664, 3.935, 24.476], [9.796, 7.435, 23.002], [8.727, 3.904, 17.272], [10.062, 7.317, 20.916], [1.568, 3.293, 17.003], [8.137, 7.338, 15.655], [9.048, 0.378, 18.994], [7.214, 9.181, 24.109], [7.16, 4.366, 20.065], [3.432, 2.185, 22.724], [5.96, 9.18, 22.526], [9.794, 3.934, 23.002], [0.665, 0.434, 24.477], [7.062, 7.19, 20.327], [8.681, 9.184, 22.716], [4.742, 3.879, 20.89], [10.079, 9.074, 19.045], [4.544, 7.437, 23.014], [1.355, 0.92, 14.979], [8.361, 7.433, 24.532], [3.106, 3.935, 24.536], [4.649, 7.493, 20.912], [5.918, 3.937, 24.485], [5.842, 0.878, 14.939], [8.359, 3.935, 24.528], [1.956, 9.183, 24.109], [10.084, 3.91, 20.91], [0.664, 7.434, 24.477], [2.117, 0.446, 20.49], [10.019, 0.114, 17.077], [5.658, 5.725, 20.412], [7.909, 1.902, 19.866], [1.079, 2.092, 20.508], [0.707, 5.679, 22.52], [5.459, 3.023, 13.07], [1.958, 5.682, 24.108], [7.213, 5.685, 24.109], [7.842, 7.533, 17.564], [5.259, 0.536, 20.661], [7.705, 9.533, 19.691], [9.795, 0.435, 23.003], [3.429, 9.187, 22.724], [3.105, 0.435, 24.539], [3.43, 5.686, 22.722], [0.704, 2.182, 22.522], [8.361, 0.433, 24.531], [4.545, 0.435, 23.015], [10.07, 0.431, 20.869], [8.708, 7.593, 19.294], [1.088, 9.204, 20.349], [5.898, 9.07, 20.354], [4.546, 3.937, 23.012], [3.916, 6.686, 16.271], [6.789, 3.726, 16.5], [8.306, 9.338, 15.363], [0.706, 9.18, 22.522], [8.677, 2.184, 22.715], [1.958, 2.184, 24.108], [3.104, 7.435, 24.537], [0.876, 5.698, 20.24], [4.487, 5.702, 18.786], [10.354, 2.107, 18.89], [9.492, 6.962, 11.971], [5.021, 9.106, 18.552], [6.629, 5.059, 12.64], [5.876, 2.803, 18.227], [9.058, 1.361, 15.016], [3.25, 3.941, 18.06], [6.156, 9.584, 13.593], [7.506, 3.374, 14.681], [0.366, 4.454, 14.881], [5.66, 6.399, 11.312], [4.897, 3.064, 15.774], [5.938, 1.826, 11.167], [1.695, 0.846, 17.017], [5.168, 0.566, 17.307], [3.601, 10.317, 16.401], [1.67, 5.717, 18.059], [3.372, 1.742, 18.196], [2.036, 7.362, 20.201], [0.783, 5.113, 12.295], [8.136, 6.297, 13.664], [3.282, 7.63, 18.2]]}, "structure_after_r2SCAN": {"cell_angstrom": [10.5, 10.5, 30.0], "elements": "O O Si O O O O O O O Si O O O Si Si O O Si Si O O Si Si O O Si O Si Si O Si Si Si Si Si O Si Si O Si O Si O O O O O Si O O O O O O Si O O O O O O O Si O O Si O O O O O O Hf Hf Hf O O O Hf O O O O O Hf O O O Hf Hf Hf O O O Hf O O O O O Hf O O O O O O O Hf O O O O Hf O Hf O O Hf Hf O O O Hf O O O O O Hf O Hf Hf Hf Hf O Hf O O O Hf O Hf O O Gd O Ce O O Ce Ce O O O O Gd Ce Ce O O O O O O Ce", "tags": "10100010110100101111011010000011100011111111101011110000100000100001011122112221211122111112122221211212212122121111121221112222222111121112222111111111111111111111111", "positions_angstrom": [[8.708, 8.62, 10.386], [10.096, 2.97, 6.385], [0.736, 9.859, 11.492], [10.276, 7.886, 8.508], [8.275, 9.634, 7.865], [0.673, 5.413, 7.627], [8.482, 5.405, 10.637], [6.567, 9.819, 5.72], [1.036, 6.238, 10.057], [1.87, 2.802, 13.014], [7.968, 6.648, 6.734], [5.267, 5.356, 13.83], [10.433, 0.871, 7.93], [6.603, 4.826, 8.726], [5.268, 1.956, 14.214], [10.237, 1.318, 6.375], [10.167, 6.526, 15.912], [1.782, 0.208, 12.376], [8.714, 1.904, 13.53], [2.021, 5.418, 11.067], [8.426, 7.992, 5.878], [3.741, 1.728, 11.224], [5.508, 5.948, 15.299], [3.906, 7.888, 8.284], [3.155, 6.422, 11.588], [9.047, 0.356, 5.751], [1.273, 0.52, 8.761], [5.052, 3.951, 6.905], [8.095, 9.594, 6.252], [8.754, 8.41, 8.817], [7.354, 3.151, 10.47], [4.442, 7.379, 11.261], [3.076, 2.567, 10.068], [2.573, 0.771, 6.221], [4.541, 2.48, 7.356], [5.128, 10.182, 6.385], [4.662, 8.479, 12.457], [2.308, 1.296, 13.42], [8.268, 9.951, 11.494], [8.129, 8.808, 12.718], [8.044, 4.277, 9.539], [6.138, 7.479, 15.175], [0.584, 3.748, 13.221], [2.699, 4.115, 10.406], [7.966, 0.974, 16.828], [2.347, 10.496, 7.656], [6.763, 10.112, 10.871], [4.578, 6.407, 8.135], [8.948, 0.044, 15.842], [7.724, 1.045, 12.548], [3.873, 1.261, 13.81], [6.826, 5.151, 15.98], [7.896, 7.128, 8.303], [5.435, 1.147, 7.067], [3.135, 2.264, 6.559], [9.962, 4.317, 7.347], [9.778, 0.114, 11.467], [4.354, 2.448, 8.962], [2.32, 7.533, 8.045], [6.473, 6.124, 6.377], [8.878, 5.3, 6.624], [1.109, 0.936, 5.54], [4.167, 8.213, 9.865], [0.96, 6.769, 8.521], [9.624, 3.639, 8.794], [4.681, 8.892, 7.271], [5.628, 5.337, 7.528], [1.768, 1.941, 9.369], [3.78, 10.468, 5.461], [0.61, 8.372, 12.029], [9.75, 2.906, 12.771], [1.195, 9.926, 9.916], [6.562, 5.542, 22.261], [7.817, 2.04, 23.842], [9.398, 3.519, 19.107], [6.529, 2.259, 20.085], [9.285, 5.544, 22.447], [6.562, 2.041, 22.26], [6.525, 0.291, 24.217], [0.462, 4.874, 16.584], [6.523, 7.297, 24.216], [2.44, 9.154, 18.175], [2.527, 3.78, 19.754], [10.226, 5.452, 18.718], [1.27, 3.793, 24.209], [10.401, 7.292, 22.735], [9.185, 3.745, 17.071], [10.574, 7.166, 20.647], [1.997, 3.365, 16.674], [8.315, 7.049, 15.584], [9.529, 0.247, 18.785], [7.819, 9.039, 23.842], [7.686, 4.229, 19.741], [4.037, 2.043, 22.456], [6.565, 9.037, 22.259], [10.399, 3.792, 22.734], [1.271, 0.292, 24.209], [7.63, 7.115, 20.205], [9.287, 9.041, 22.448], [5.333, 3.77, 20.682], [10.526, 8.928, 18.827], [5.149, 7.295, 22.747], [1.629, 0.945, 14.87], [8.966, 7.29, 24.265], [3.711, 3.792, 24.269], [5.208, 7.35, 20.666], [6.523, 3.795, 24.217], [6.091, 0.579, 14.707], [8.964, 3.792, 24.261], [2.562, 9.041, 23.842], [10.644, 3.746, 20.654], [1.269, 7.292, 24.209], [2.612, 0.313, 20.221], [10.24, -0.096, 16.825], [6.229, 5.589, 20.174], [8.425, 1.766, 19.62], [1.644, 1.992, 20.226], [1.313, 5.536, 22.253], [5.763, 2.763, 12.897], [2.563, 5.54, 23.841], [7.818, 5.542, 23.842], [8.091, 6.999, 17.505], [5.797, 0.385, 20.406], [8.101, 9.391, 19.169], [10.4, 0.293, 22.736], [4.035, 9.045, 22.456], [3.71, 0.293, 24.271], [4.035, 5.544, 22.455], [1.31, 2.04, 22.254], [8.966, 0.291, 24.264], [5.151, 0.293, 22.748], [10.576, 0.28, 20.599], [9.193, 7.438, 19.056], [1.559, 9.079, 20.105], [6.411, 8.908, 20.111], [5.151, 3.795, 22.745], [4.192, 5.884, 16.228], [7.312, 3.23, 16.359], [8.289, 9.098, 15.462], [1.312, 9.038, 22.254], [9.283, 2.042, 22.448], [2.564, 2.042, 23.841], [3.709, 7.292, 24.27], [1.396, 5.573, 19.979], [4.912, 5.588, 18.674], [10.89, 1.934, 18.607], [9.55, 6.946, 11.909], [5.418, 8.918, 18.354], [6.766, 4.899, 12.428], [6.213, 2.567, 18.08], [9.415, 0.826, 14.514], [3.687, 3.946, 17.658], [6.237, 9.176, 13.623], [7.869, 2.902, 14.51], [0.426, 4.293, 14.699], [5.775, 6.44, 11.272], [5.316, 2.768, 15.644], [5.906, 1.603, 10.917], [1.99, 0.648, 16.844], [5.433, 0.419, 17.2], [3.924, 10.08, 16.218], [2.067, 5.691, 17.887], [3.664, 1.619, 17.866], [2.548, 7.256, 19.988], [0.876, 5.035, 12.209], [8.211, 6.141, 13.592], [3.7, 7.477, 18.005]]}, "run_times": ["melt and quench of 2 cells with the learned potential PET-MAD, 64 runs (167 atoms): 2,707 to 6,148 s each on 4 vCPUs (AMD EPYC, Intel Xeon).", "r²SCAN relaxation in VASP, 127 runs (167 atoms): 1,610 to 22,745 s each on 16 vCPUs (AMD EPYC, Intel Xeon).", "HSE06 single point in VASP, 4 runs (167 atoms): 1,684 to 2,945 s each on 16 vCPUs (AMD EPYC, Intel Xeon).", "r²SCAN relaxation in VASP, with no result as it passed its time limit: 24,004 s on 16 vCPUs (Intel Xeon)."]}